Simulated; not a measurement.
{"film": "amorphous In–Ga–Zn oxide (In:Ga:Zn = 1:1:4)", "defect": "one added H", "method": "Plane-wave PAW DFT in VASP 6.6.1, with the potentials In_d, Ga_d_GW, Zn, O and H, at 450 eV, in a periodic amorphous cell of about 72 metal atoms, made self-consistent at the one k-point (¼, ¼, ¼). Each run begins with a rough one in PBEsol, which in a charged cell gives a BRMIX warning, as it starts from neutral atoms. Every run is a single point at a structure that r²SCAN relaxed in our DFT code, in a cell that a learned potential had quenched. A defect's structure is a minimum from a search about one site. It needn't be the lowest there, nor its charge the stable one. The cell has one defect for about 100 O, and a uniform background cancels any charge. Its O are matched to the perfect film's by the least movement, which also names any vacant site, and a distance from the defect is from the nearest of that site and its H. r²SCAN and LAK are meta-GGAs, and HSE06 is a screened hybrid. A quadrupole coupling, as NMR sees it, is C_Q = eQV_zz/h, where V_zz is the largest principal value in size of the electric field gradient at the nucleus, with the atoms at rest and no spin. η is that tensor's asymmetry, from 0 to 1, and near 1 the sign of C_Q means little. Q is 2.85783 for ²H, −25.58 for ¹⁷O, 772 for ¹¹⁵In, 107 for ⁷¹Ga and 122 for ⁶⁷Zn, in mb (Pyykkö, Mol. Phys. 116, 1328, 2018), the last good to 8%. The cores are frozen, so their polarisation is left out. The atoms described are any H, any hydroxyl's O, the nearest metal to any H on metal and, where electrons are trapped, the nearby metal or pair of metals whose spheres gain most s electrons in r²SCAN. Beside an H, those must also match the metals that hold the electrons in our DFT code. If that leaves no O or no metal, the most changed one is added, which is that within 4 Å whose 1s level the defect moves most, up or down. In, Ga and Zn count as bonded to O within 2.65, 2.35 and 2.5 Å, and to H within 2.45, 2.2 and 2.25, and H to O within 1.3.", "film's_making": "The film is modelled by 6 cubic, periodic and stoichiometric cells of 156 atoms, with no surface and no hydrogen of their own. A learned potential cooled each from a melt, at 10 K/ps from 1,900 to 700 K, at no pressure. 2 more of this film's cells were dropped for beginning to crystallise. r²SCAN relaxed the cells to zero pressure, though a cube keeps a shear stress of about 1 GPa, and aged them: it put a vacancy (neutral, and +2) or a proton at each O, or a hydride beside each metal atom, relaxed, undid that and relaxed again, and kept any form that was over 0.04 eV lower with no O–O or metal–metal bond. A wider search can still find lower ones. A sputtered or ALD film isn't made so, and its structure may differ.", "known_errors": "Against PySCF's r²SCAN with all electrons in 11 small molecules, the gradients at In, Ga and Zn were on average 10 to 12% too small with the usual potentials, and 2 to 4% with semicore ones, which free the next s and p shells. With either they were about 4% too small at O, and 3% too large at H. In four cells of amorphous InGaZnO₄, semicore potentials raised In's by 10%, Ga's by 9% and Zn's by 4%. No value here is corrected for that. In five defects' cells with the usual potentials, a cutoff of 600 eV or four k-points moved an element's in r²SCAN by under 1% on average. No larger cell was tried, and no second code has repeated a film.", "lab_check": "Against seven measured couplings of Zn, Ga and O in crystalline oxides and hydroxides, r²SCAN's median miss was 20%, which misses our bar of 15%, LAK's 20% and HSE06's 18%. r²SCAN's were 20 to 26% too small at three Ga, 43% at the one Zn, and up to 17% too large at three O. With semicore potentials, which we tried afterwards, its median miss was 18%. We found none at In or H, or in a film.", "series": "Quadrupole couplings: added H atoms in amorphous In–Ga–Zn oxide (In:Ga:Zn = 1:1:4)", "cell": {"name": "cell 2, site 146", "atoms_with_no_defect": "In12 Ga12 Zn48 O84", "side_Å": 12.43, "film's_density_g/cm³": 5.7}, "charge": "−1", "hydrogen_is": "H on metal", "atoms_within_4_Å_of_the_defect_or_described_below,_by_their_numbers_in_this_cell,_xyz_in_Å": "H 156: 0.00 0.00 0.00; Ga 20: 0.89 0.79 -0.96; O 72: -0.41 -1.85 0.89; In 9: -1.60 -1.41 -0.91; Zn 40: -0.40 -0.53 2.37; O 127: -2.49 0.35 -0.08; Zn 54: 1.63 -1.74 0.88; O 136: -0.12 2.38 -1.07; O 128: 2.66 0.84 -0.36; O 146: 1.03 0.12 -2.64; O 155: 1.68 -0.38 2.31; O 112: -0.70 1.44 2.53; Zn 39: -2.11 1.77 1.34; O 123: 2.17 -2.20 -0.91; Ga 13: 2.79 0.84 1.51; In 10: -2.23 1.79 -1.69; O 135: -1.98 -0.17 -2.70; O 109: -0.62 -2.92 -2.06; O 133: 2.05 2.50 1.70; Zn 37: 0.82 -3.74 -1.04", "about_this_form": ["This form came from a search for H on metal, which usually isn't the lowest at this charge: in r²SCAN a hydroxyl beside a metal–metal bond is often lower.", "The film doesn't go back once this defect is undone, so its changes include a lasting rearrangement."], "nuclei": [{"nucleus": "²H of atom 156", "is": "an H on metal", "neighbours_(and_how_many_O_each_metal_has)": "Ga at 1.53 Å (3 O), In at 2.32 Å (5 O); nearest O at 2.09 and 2.52 Å", "C_Q_MHz": {"r²SCAN": 0.082, "LAK": 0.085, "HSE06": 0.082}, "η": {"r²SCAN": 0.15, "LAK": 0.15, "HSE06": 0.17}}, {"nucleus": "¹⁷O of atom 123", "is": "the most changed O within 4 Å", "neighbours_(and_how_many_O_each_metal_has)": "Ga at 1.87 Å (4 O), Zn at 1.92 Å (4 O), Zn at 2.05 Å (4 O), In at 2.27 Å (6 O)", "from_the_defect_Å": 3.22, "in_the_perfect_film": "Ga at 1.87 Å (4 O), Zn at 1.95 Å (5 O), Zn at 1.99 Å (4 O), In at 2.17 Å (6 O)", "moved_from_there_Å": 0.13, "in_the_perfect_film_in_r²SCAN": {"C_Q_MHz": 2.24, "η": 0.46}, "C_Q_MHz": {"r²SCAN": 2.21, "LAK": 2.11, "HSE06": 2.29}, "η": {"r²SCAN": 0.52, "LAK": 0.5, "HSE06": 0.52}}, {"nucleus": "⁷¹Ga of atom 20", "is": "the nearest metal to an H on metal", "neighbours": "O at 1.81, 1.87 and 1.89 Å; H at 1.53 Å; nearest metal Ga at 3.04 Å", "from_the_defect_Å": 1.53, "in_the_perfect_film": "O at 1.85, 1.86, 1.87 and 1.90 Å; nearest metal Zn at 3.07 Å", "moved_from_there_Å": 0.47, "in_the_perfect_film_in_r²SCAN": {"C_Q_MHz": 20.7, "η": 0.57}, "C_Q_MHz": {"r²SCAN": -20.5, "LAK": -20.5, "HSE06": -20.9}, "η": {"r²SCAN": 0.24, "LAK": 0.23, "HSE06": 0.25}}], "other_atoms_within_4_Å": {"columns": "the atom (and its neighbours), its distance from the defect in Å, C_Q in MHz in the perfect film in r²SCAN, the same here in r²SCAN, LAK and HSE06, and η here in r²SCAN", "rows": ["O 72 (InZn3) 2.09 -2.56 -2.41 2.33 -2.54 0.94", "In 9 (5 O and 1 H, was 5 O) 2.32 -258 -141 -140 -147 0.39", "Zn 40 (4 O) 2.46 16.2 27.6 28.1 27.8 0.46", "O 127 (In2Zn2, was InGaZn2) 2.52 -3.37 1.82 1.68 1.93 0.53", "Zn 54 (4 O, was 5 O) 2.54 -11.5 35.9 36.6 36.1 0.49", "O 136 (InGa2) 2.61 5.39 5.02 4.71 5.23 0.49", "O 128 (Ga2Zn) 2.81 -3.62 4.93 4.68 5.05 0.44", "O 146 (InGaZn) 2.84 -3.86 3.22 3.02 3.39 0.78", "O 155 (GaZn3) 2.89 -3.41 -3.27 -3.16 -3.36 0.61", "O 112 (Zn4, was Zn3) 3.00 3.95 1.85 1.75 1.89 0.71", "Zn 39 (4 O) 3.07 -19.5 -24.0 -24.1 -25.6 0.74", "Ga 13 (4 O) 3.28 16.1 10.3 10.4 10.8 0.10", "In 10 (6 O) 3.32 -164 185 183 195 0.80", "O 135 (In3Zn, was In2Zn) 3.36 4.01 2.19 2.07 2.30 0.71", "O 109 (InZn3) 3.63 0.83 -1.17 -1.02 -1.29 0.89", "O 133 (Ga2Zn) 3.65 4.64 5.38 4.99 5.57 0.31", "Zn 37 (4 O) 3.96 10.1 16.0 16.5 16.5 0.52"]}, "run_times": ["r²SCAN ground state, with core levels and field gradients, in VASP, 2 runs (156 to 157 atoms): 500 to 633 s each on 16 vCPUs (AMD EPYC, Intel Xeon).", "LAK ground state, with core levels and field gradients, in VASP (157 atoms): 621 s on 16 vCPUs (Intel Xeon).", "HSE06 ground state, with core levels and field gradients, in VASP (157 atoms): 3,405 s on 16 vCPUs (Intel Xeon)."]}